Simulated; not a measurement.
{"formula": "La2Pt2Au3", "space_group": "C2/m", "property": "plasma frequency and Fermi velocity", "method": {"name": "r²SCAN", "program": "The DFT code and BoltzTraP2 26.3.1", "known_error": "In our tests on 28 metals, its plasma frequencies missed the measured ones by 13% in the median and were mostly too high, most of all in the magnets Fe and FeSn, at 1.7 and 2.6 times the measured."}, "notes": ["BoltzTraP2 interpolated the bands from 1063 irreducible k-points. The sums over the Fermi surface are at 300 K, without spin–orbit coupling. The plasma frequency is Drude's, unscreened. All electrons are taken to have one mean free path λ, which isn't calculated. Correlations that make electrons heavier are left out."], "values": {"plasma_frequency_eV": 3.71, "rms_fermi_velocity_1e5_m_per_s": 5.52, "resistivity_times_mean_free_path_1e-16_ohm_m2": 21.1, "lowest_plasma_frequency_eV": 3.0, "highest_plasma_frequency_eV": 4.24, "resistivity_times_mean_free_path_along_best_axis_1e-16_ohm_m2": 17.1, "resistivity_times_mean_free_path_along_worst_axis_1e-16_ohm_m2": 30.3}, "structure": {"cell": {"a": 10.291, "b": 4.241, "c": 7.144, "beta": 97.87}, "sites": [["La", "4i", 0.3835, 0, 0.6772], ["Pt", "4i", 0.0944, 0, 0.6485], ["Au", "2a", 0, 0, 0], ["Au", "4i", 0.3009, 0, 0.1219]], "relaxed_in": "r²SCAN", "starting_structure": "a calculated one from the Alexandria database"}, "ground_state": {"method": "r²SCAN", "program": "dft", "energy_above_hull_meV_per_atom": 55, "magnetic_order": "none"}, "notes_on_the_results": {"notes": ["The plasma frequency is 4.24 eV along b, 3.77 at 8° from the normal to the ab plane and 3.00 at 8° from a, with a root mean square of 3.71. On their own k-mesh, these sums have 0.38 states per eV and atom at the Fermi level.", "The resistivity times λ is 17.1 × 10⁻¹⁶ Ω m² along b, 19.7 at 4° from the normal to the ab plane and 30.3 at 4° from a, with a harmonic mean of 21.1."]}, "run_times": {"this_property": ["r²SCAN single point with band energies, 5 runs (7 atoms, 300 k-points): from 10 s (bands at 164 k-points) to 20 s (bands at 1,063 k-points) on 16 vCPUs (AMD EPYC), summing to 71 s.", "BoltzTraP2, band interpolation and Boltzmann transport, 3 runs (7 atoms, 4 bands): from 6 s (164 irreducible k-points) to 9 s (1,063 irreducible k-points) on 4 vCPUs (AMD EPYC), summing to 21 s.", "Together these used 20 vCPU-minutes."]}}